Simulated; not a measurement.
{"formula": "Ba3Dy2P4S16", "space_group": "Pbcn", "property": "relaxed structure and ground state", "method": {"name": "optB86b-vdW", "program": "VASP 6.6.1", "in_general": "The crystal is relaxed with density functional theory in VASP, a plane-wave PAW code, using optB86b-vdW, a nonlocal van der Waals functional, with spin. DFT starts from a learned potential's guess (PET-MAD or PET-OMat) where that lies near the starting structure, and from the starting structure too where the guess goes far. A few collinear magnetic orders are tried wherever a moment survives, and the relaxation keeps the starting symmetry unless such an order lowers it. All this is at 0 K, for perfectly ordered crystals, without zero-point energy, spin–orbit coupling or a Hubbard U. VASP gives the energies, forces and stresses, and our own optimiser moves the atoms and the cell, with the stress corrected for the finite cutoff.", "caveats": ["Holding 4f in the core can leave false steps in formation energy against La and Lu, which keep it in the valence. We haven't measured them in optB86b-vdW. A frozen 4f shell overstates the lanthanides' contraction. In our r²SCAN tests against measured cells, insulators' volumes were typically 2% too large with Pr or Nd and 1 to 2% too small with Dy to Tm, against 0.5% too large with Y, La or Lu.", "Our PAW files hold the 4f electrons of Dy in the core, as those of a trivalent ion, so its 4f moments and levels are left out unless a method treats that shell by name."]}, "notes": ["Dy is calculated as trivalent, with its 4f electrons held in the core, so their moment and levels are left out.", "Holding 4f in the core can leave false steps in formation energy against La and Lu, which keep it in the valence. We haven't measured them in optB86b-vdW. A frozen 4f shell overstates the lanthanides' contraction. In our r²SCAN tests against measured cells, insulators' volumes were typically 2% too large with Pr or Nd and 1 to 2% too small with Dy to Tm, against 0.5% too large with Y, La or Lu."], "structure": {"cell": {"a": 19.026, "b": 10.22, "c": 12.581}, "sites": [["Ba", "4c", 0, 0.1187, 0.25], ["Ba", "8d", 0.228, 0.2141, 0.6132], ["Dy", "8d", 0.0738, 0.3711, 0.8877], ["P", "8d", 0.1033, 0.4952, 0.1399], ["P", "8d", 0.1308, 0.0581, 0.9533], ["S", "8d", 0.015, 0.3864, 0.0993], ["S", "8d", 0.0304, 0.1178, 0.9155], ["S", "8d", 0.069, 0.3167, 0.6693], ["S", "8d", 0.1466, 0.0665, 0.1171], ["S", "8d", 0.1498, 0.1237, 0.3956], ["S", "8d", 0.1537, 0.4334, 0.2717], ["S", "8d", 0.17, 0.495, 0.5131], ["S", "8d", 0.1932, 0.2061, 0.8876]], "relaxed_in": "optB86b-vdW", "starting_structure": "a measured one from the Crystallography Open Database", "before_relaxation": {"space_group": "Pbcn", "cell": {"a": 19.112, "b": 10.265, "c": 12.602}, "sites": [["Ba", "4c", 0, 0.1194, 0.25], ["Ba", "8d", 0.2277, 0.2107, 0.6114], ["Dy", "8d", 0.0734, 0.3718, 0.887], ["P", "8d", 0.1025, 0.495, 0.1398], ["P", "8d", 0.1312, 0.0615, 0.9513], ["S", "8d", 0.0157, 0.3867, 0.0996], ["S", "8d", 0.0315, 0.1185, 0.9146], ["S", "8d", 0.0692, 0.3189, 0.6683], ["S", "8d", 0.1469, 0.0691, 0.1131], ["S", "8d", 0.1502, 0.1175, 0.3944], ["S", "8d", 0.1525, 0.433, 0.2695], ["S", "8d", 0.1681, 0.4938, 0.514], ["S", "8d", 0.1925, 0.207, 0.8854]]}}, "values": {"volume_Å3_per_atom": 24.46, "density_g_per_cm3": 3.73, "formation_energy_eV_per_atom": -1.258, "band_gap_eV": 2.25, "least_direct_gap_eV": 2.26, "magnetic_order_without_4f_moments": "none"}, "measured": ["The calculation began from the structure of COD 4000670 (Klawitter et al., Chemistry of Materials, 2005, doi:10.1021/cm051860n)."], "notes_on_the_results": {"notes": ["Relaxed Ba₃Dy₂P₄S₁₆: space group Pbcn, 100 atoms in the primitive cell, 24.46 Å³ per atom, 3.73 g/cm³", "Neighbours: Ba1 has 8 S at 3.24 to 3.39 Å [distorted BaS₈ cube]. Ba2 has 9 S at 3.22 to 3.52 Å. Dy has 8 S at 2.74 to 3.00 Å. P1 and P2 have 4 S at 2.02 to 2.09 Å. S1 and S3 have 1 P at 2.06 to 2.08 Å, 2 Dy at 2.81 to 3.00 Å and 1 Ba at 3.28 to 3.34 Å. S2 and S6 have 1 P at 2.02 to 2.06 Å, 1 Dy at 2.74 to 2.90 Å and 1 Ba at 3.24 to 3.36 Å. S4 has 1 P at 2.08 Å and 3 Ba (1 at 3.26, 1 at 3.27 and 1 at 3.30 Å). S5 has 1 P at 2.03 Å and 2 Ba at 3.25 and 3.39 Å. S7 and S8 have 1 P at 2.04 to 2.09 Å, 1 Dy at 2.78 to 2.83 Å and 2 Ba at 3.22 to 3.52 Å. The shortest Ba–P distance is 3.82 Å.", "Formation energy: −1.258 eV per atom, from bcc Ba (space group Im-3m), hcp Dy (space group P6_3/mmc), black P (space group Cmce; measured enthalpies usually start from red P or else from white P, which lies higher) and orthorhombic S₈ (space group Fddd).", "Magnetism: no moments survive from a start with parallel spins. Dy's 4f moment is left out, since its 4f electrons are held in the core.", "Band gap (optB86b-vdW): 2.25 eV, indirect, from Γ to a point near k = (0.06, 0.18, 0.19). At their nearest, the two edges' k-points lie 0.15 Å⁻¹ apart. The least direct gap is 2.26 eV, at a point near k = (0, 0, 0.17). Here k is in the reciprocal axes of the conventional cell."]}, "run_times": {"this_calculation": ["The learned potential PET-OMat, first guess at the structure, which DFT may not use (100 atoms): 16 s on 4 vCPUs (AMD EPYC).", "VASP, optB86b-vdW single point, 2 runs (100 atoms): 28 min (4 k-points, spin-polarised, light settings) and 44 min (12 k-points) on 32 vCPUs (AMD EPYC).", "The learned potential PET-OMat, finite-difference Hessian to precondition DFT's relaxation (100 atoms): 23 s on 4 vCPUs (AMD EPYC).", "VASP, optB86b-vdW relaxation (100 atoms, 4 k-points, 5 steps): 1.8 h on 32 vCPUs (AMD EPYC).", "VASP, optB86b-vdW single point with band energies (100 atoms, 4 k-points, bands at 65 k-points): 3.3 h on 32 vCPUs (AMD EPYC).", "Together these used 201 vCPU-hours."]}}